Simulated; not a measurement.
{"material": "amorphous SiO₂/largely crystalline HfO₂ with an oxide layer of 75% Y and 25% Li", "family": "dipole layers between amorphous silica and largely crystalline hafnia", "design": {"dopant": "Li", "codopant": "Y", "share": 75}, "added_cations_1e14_per_cm2": {"Li": 1.81, "Y": 5.44}, "method": "Learned potentials made this structure. NEP89 quenched the two films, and PET-MAD relaxed them, and then, with every mass set to 25 u, melted the middle of the stack at 5000 K, held it at 3200 K for 4.5 ps, cooled it to 1400 K in 9 ps and then to 100 K, and relaxed it. r²SCAN at 500 eV (PAW, Γ point, dipole correction) then relaxed it for up to 12 steps, towards 0.12 eV/Å. Atoms tagged 0 stayed where the potentials put them, and those tagged 2 moved as one body. The undoped stacks' and crystalline oxides' values were calculated beforehand in the DFT code, with the same PAW files. A threshold shift is the vacuum step of a blank, which is the same stack with a layer of HfO₂, less this stack's.", "check_against_measurements": "This method missed its check: for six elements, differences between mean shifts were 0.32 V off, where 0.25 was allowed and predicting no change gives 0.44. That supports a large change's direction, and not its size. The other quantities are unchecked. No measured shift was compared for Li. Measured with Y alone, in other stacks: −0.14 V for 0.1 nm of its oxide, and −0.22 V for 0.7 nm (Zheng et al., IEEE Transactions on Electron Devices, 2022).", "limits": "There is no silicon channel, gate metal or fixed charge, and the layer was put at the interface by hand. The potentials have no explicit long-range electrostatics. PET-MAD's energies favour large dipoles more than r²SCAN's do, so it probably exaggerates differences between layers. The slab's free faces can set its gap. The melt's height is fixed by an assumed volume for each oxide, which the added thickness mostly repeats.", "note": "This is one small glass. Its step scatters from glass to glass by 0.6 to 1.2 V, depending on the layer, so only the mean of many is a prediction. A state's shares are as the DFT code divides it among the atoms, and another division would give other shares.", "zero_of_the_shifts": "The blank only adds HfO₂ to HfO₂, which should shift nothing, yet its vacuum step lies 0.26 ± 0.05 V from that of the stack with no layer, for an unknown cause. So the zero of these shifts is unsure by about that much, and those from the blank were mostly more negative than the measured ones.", "threshold_shift_of_all_cells_V": {"mean": -0.529, "standard_error": 0.073, "cells": 128, "mean_from_the_stack_with_no_layer": -0.265}, "r2SCAN": {"vacuum_step_hafnia_less_silica_eV": -1.271, "slab_gap_eV": 4.244, "highest_filled_state_shares": {"Si": 0.0, "O": 0.93, "Hf": 0.06, "Y": 0.0, "Li": 0.01}, "lowest_empty_state_shares": {"Si": 0.01, "O": 0.5, "Hf": 0.36, "Y": 0.06, "Li": 0.06}, "threshold_shift_V": -0.102, "largest_force_left_eV_per_angstrom": 0.077, "dopants": {"Li": {"effective_coordination_number": 2.71, "oxygen_bond_angstrom": 1.917, "share_of_its_oxygens_on_Si": 0.33, "share_of_its_oxygens_on_Hf": 0.67}, "Y": {"effective_coordination_number": 5.57, "oxygen_bond_angstrom": 2.269, "share_of_its_oxygens_on_Si": 0.57, "share_of_its_oxygens_on_Hf": 0.61}}, "Si_O_Si_bridges": 39, "oxygens_on_one_Si": 18, "O_O_bonds": 0}, "structure_from_the_learned_potentials": {"cell_angstrom": [10.5, 10.5, 29.0], "elements": "Si Si Si O Si O Si O O O O Si Si Si Si O O Si O Si Si O O Si O Si O O Si O O Si O Si O Si Si O Si Si Si O O O O O O O O Si O O O O Si O O O O O O O O O O O O O O O O O O Hf Hf O O O O O O O O O Hf O O O O O O O O Hf O O O Hf O Hf O O Hf O Hf Hf Hf O O O Hf O O Hf Hf O O Hf O O Hf Hf O O O Hf Hf O O Hf Hf O Hf O O O O Hf Hf O O Hf O O O Y O O Y Li Y Li O O O O O O Y Y O Y", "tags": "101111000111011101011101101001101000010001110000010101001001000001010111211112112111222122212111221211221122222222112222112121111211212112121221111111111111111111", "positions_angstrom": [[0.531, 10.439, 16.441], [4.583, 10.281, 6.292], [5.574, 7.774, 11.189], [1.371, 10.335, 11.734], [7.224, 0.177, 14.95], [7.252, 3.635, 10.234], [7.96, 3.932, 8.678], [3.571, 0.845, 5.534], [2.392, 4.998, 7.796], [1.346, 2.433, 11.113], [5.892, 7.009, 9.79], [8.098, 6.671, 12.174], [2.43, 1.911, 6.051], [2.258, 1.129, 11.462], [5.494, 3.317, 10.312], [3.162, 0.837, 10.148], [4.439, 0.126, 7.895], [3.589, 5.702, 11.203], [9.932, 1.533, 7.55], [0.278, 2.933, 12.222], [8.84, 0.499, 11.464], [4.938, 9.212, 11.144], [4.771, 2.489, 9.073], [0.442, 9.033, 11.715], [5.56, 2.63, 11.772], [3.667, 1.329, 8.697], [3.023, 6.558, 9.945], [2.744, 3.464, 5.623], [8.448, 7.494, 6.849], [8.982, 6.964, 13.529], [1.343, 10.379, 17.935], [3.612, 7.319, 6.579], [2.504, 5.178, 12.23], [7.721, 10.218, 6.111], [0.664, 5.128, 5.93], [2.115, 6.365, 8.628], [6.062, 6.389, 8.318], [7.318, 0.792, 11.768], [2.249, 4.91, 6.171], [8.604, 1.15, 8.404], [9.87, 1.815, 5.947], [4.588, 4.629, 10.473], [0.293, 8.588, 10.156], [9.002, 6.718, 10.758], [9.361, 3.34, 5.609], [0.924, 1.578, 5.482], [7.606, 2.42, 8.219], [9.434, 7.773, 8.127], [8.337, 8.736, 5.808], [10.006, 7.312, 9.579], [4.711, 6.505, 7.457], [3.132, 1.348, 12.81], [7.852, 10.403, 7.723], [9.438, 9.633, 12.059], [9.651, 4.77, 6.353], [9.295, 4.494, 7.925], [0.607, 6.192, 9.205], [6.132, 10.405, 5.765], [3.072, 6.178, 5.523], [9.882, 4.259, 12.068], [4.128, 8.732, 5.993], [7.008, 7.414, 7.543], [8.808, 6.131, 6.019], [6.715, 4.896, 8.307], [2.352, 7.602, 7.589], [9.958, 1.062, 16.854], [8.712, 0.802, 5.367], [0.933, 7.863, 12.653], [2.51, 1.845, 7.678], [9.099, 0.76, 9.877], [4.626, 6.694, 12.039], [9.597, 1.782, 12.201], [8.686, 1.697, 23.559], [0.803, 8.31, 18.398], [6.346, 10.385, 19.65], [0.131, 6.038, 15.354], [9.806, 6.891, 17.803], [8.656, 3.448, 21.605], [5.872, 10.157, 14.266], [9.695, 5.212, 20.004], [1.001, 8.683, 23.633], [2.411, 8.734, 19.546], [7.338, 5.381, 18.997], [7.316, 5.282, 12.474], [4.81, 5.186, 22.089], [8.69, 8.69, 23.569], [8.653, 10.437, 21.613], [1.012, 3.11, 13.652], [5.93, 3.439, 21.793], [3.44, 1.69, 23.571], [8.659, 6.948, 21.604], [7.389, 8.818, 18.855], [0.686, 6.942, 21.804], [3.21, 0.126, 19.409], [1.43, 3.057, 16.366], [2.062, 6.705, 18.16], [3.442, 8.681, 23.559], [7.4, 6.939, 23.185], [1.503, 0.34, 15.241], [10.066, 5.194, 22.09], [4.784, 1.528, 20.008], [4.244, 2.106, 15.347], [7.394, 3.443, 23.185], [3.407, 6.919, 21.611], [8.631, 6.844, 19.47], [0.872, 2.135, 18.342], [10.066, 8.689, 22.102], [3.4, 10.442, 21.614], [3.401, 3.43, 21.605], [3.44, 5.177, 23.565], [10.067, 1.691, 22.098], [0.999, 1.692, 23.628], [0.997, 5.191, 23.623], [7.398, 10.441, 23.193], [2.314, 2.094, 14.842], [6.967, 7.828, 12.039], [0.678, 3.441, 21.807], [2.151, 10.437, 23.203], [6.251, 8.687, 23.617], [0.679, 10.438, 21.819], [8.426, 3.333, 19.45], [3.754, 7.066, 19.326], [6.245, 5.19, 23.615], [7.946, 1.498, 14.305], [8.687, 5.198, 23.556], [6.254, 5.068, 17.302], [3.492, 3.328, 19.455], [0.084, 8.872, 16.403], [4.843, 8.798, 20.032], [2.15, 6.933, 23.196], [9.145, 7.454, 15.546], [9.992, 8.561, 19.88], [4.809, 1.691, 22.095], [9.671, 3.535, 17.83], [6.247, 1.696, 23.618], [1.732, 3.927, 18.875], [7.453, 6.823, 16.399], [4.818, 8.685, 22.093], [5.084, 1.932, 17.075], [5.925, 10.44, 21.809], [5.047, 10.405, 18.034], [2.15, 3.437, 23.194], [5.932, 6.935, 21.794], [5.044, 6.919, 17.741], [6.98, 3.116, 17.921], [7.696, 3.111, 12.476], [9.98, 1.929, 19.851], [3.234, 1.71, 17.93], [5.217, 0.425, 12.357], [9.16, 0.16, 19.739], [6.298, 8.63, 16.967], [5.728, 5.697, 13.295], [6.886, 4.22, 15.616], [2.058, 1.624, 19.996], [4.61, 3.865, 17.716], [8.042, 9.296, 15.395], [6.828, 0.822, 16.441], [4.297, 5.208, 19.97], [0.732, 5.107, 17.28], [8.31, 2.602, 16.237], [7.56, 1.363, 19.579], [0.641, 5.824, 13.184]]}, "structure_after_r2SCAN": {"cell_angstrom": [10.5, 10.5, 29.0], "elements": "Si Si Si O Si O Si O O O O Si Si Si Si O O Si O Si Si O O Si O Si O O Si O O Si O Si O Si Si O Si Si Si O O O O O O O O Si O O O O Si O O O O O O O O O O O O O O O O O O Hf Hf O O O O O O O O O Hf O O O O O O O O Hf O O O Hf O Hf O O Hf O Hf Hf Hf O O O Hf O O Hf Hf O O Hf O O Hf Hf O O O Hf Hf O O Hf Hf O Hf O O O O Hf Hf O O Hf O O O Y O O Y Li Y Li O O O O O O Y Y O Y", "tags": "101111000111011101011101101001101000010001110000010101001001000001010111211112112111222122212111221211221122222222112222112121111211212112121221111111111111111111", "positions_angstrom": [[0.962, 10.478, 16.07], [4.583, 10.281, 6.292], [5.6, 7.842, 11.188], [1.338, 10.443, 11.769], [7.558, 0.148, 14.832], [7.284, 3.626, 10.228], [7.96, 3.932, 8.678], [3.571, 0.845, 5.534], [2.392, 4.998, 7.796], [1.335, 2.469, 10.944], [5.887, 7.089, 9.768], [8.128, 6.717, 12.082], [2.43, 1.911, 6.051], [2.243, 1.173, 11.336], [5.537, 3.304, 10.303], [3.102, 0.741, 10.057], [4.439, 0.126, 7.895], [3.688, 5.694, 11.16], [9.932, 1.533, 7.55], [0.259, 2.944, 12.064], [8.791, 0.519, 11.418], [4.921, 9.266, 11.274], [4.771, 2.489, 9.073], [0.446, 9.117, 11.696], [5.59, 2.672, 11.786], [3.667, 1.329, 8.697], [3.038, 6.54, 9.939], [2.744, 3.464, 5.623], [8.448, 7.494, 6.849], [9.105, 6.959, 13.36], [1.742, 10.432, 17.57], [3.612, 7.319, 6.579], [2.658, 5.099, 12.211], [7.721, 10.218, 6.111], [0.664, 5.128, 5.93], [2.115, 6.365, 8.628], [6.062, 6.389, 8.318], [7.259, 0.749, 11.702], [2.249, 4.91, 6.171], [8.604, 1.15, 8.404], [9.87, 1.815, 5.947], [4.691, 4.662, 10.399], [0.315, 8.649, 10.14], [9.004, 6.764, 10.676], [9.361, 3.34, 5.609], [0.924, 1.578, 5.482], [7.606, 2.42, 8.219], [9.434, 7.773, 8.127], [8.337, 8.736, 5.808], [10.034, 7.369, 9.559], [4.711, 6.505, 7.457], [3.216, 1.478, 12.587], [7.852, 10.403, 7.723], [9.438, 9.688, 12.058], [9.651, 4.77, 6.353], [9.295, 4.494, 7.925], [0.622, 6.222, 9.23], [6.132, 10.405, 5.765], [3.072, 6.178, 5.523], [9.933, 4.315, 11.947], [4.128, 8.732, 5.993], [7.008, 7.414, 7.543], [8.808, 6.131, 6.019], [6.715, 4.896, 8.307], [2.352, 7.602, 7.589], [10.384, 1.108, 16.435], [8.712, 0.802, 5.367], [0.996, 7.96, 12.62], [2.51, 1.845, 7.678], [9.096, 0.685, 9.839], [4.679, 6.715, 12.01], [9.527, 1.874, 12.006], [9.113, 1.77, 23.106], [1.19, 8.385, 18.015], [6.744, 10.464, 19.154], [0.408, 6.039, 15.065], [10.13, 7.012, 17.398], [9.083, 3.521, 21.151], [6.123, 10.024, 14.403], [10.096, 5.307, 19.53], [1.428, 8.756, 23.179], [2.793, 8.792, 19.16], [7.688, 5.474, 18.606], [7.319, 5.353, 12.352], [5.237, 5.258, 21.636], [9.116, 8.763, 23.115], [9.08, 10.51, 21.159], [0.984, 2.971, 13.505], [6.357, 3.512, 21.339], [3.867, 1.763, 23.118], [9.086, 7.02, 21.15], [7.743, 8.83, 18.423], [1.113, 7.015, 21.35], [3.61, 0.164, 18.969], [1.824, 3.214, 16.045], [2.418, 6.767, 17.796], [3.868, 8.754, 23.106], [7.827, 7.012, 22.732], [1.987, 0.412, 14.931], [10.493, 5.267, 21.637], [5.201, 1.591, 19.54], [4.632, 2.075, 14.837], [7.821, 3.516, 22.732], [3.834, 6.992, 21.158], [8.948, 6.957, 19.05], [1.291, 2.202, 17.946], [10.493, 8.762, 21.648], [3.827, 10.515, 21.161], [3.828, 3.503, 21.152], [3.866, 5.25, 23.112], [10.493, 1.764, 21.644], [1.426, 1.764, 23.174], [1.423, 5.264, 23.17], [7.824, 10.514, 22.74], [2.601, 2.221, 14.513], [7.013, 7.896, 12.007], [1.105, 3.514, 21.353], [2.578, 10.51, 22.749], [6.677, 8.76, 23.163], [1.106, 10.511, 21.366], [8.832, 3.427, 19.044], [4.119, 7.115, 18.92], [6.672, 5.263, 23.161], [8.153, 1.436, 14.067], [9.113, 5.271, 23.102], [6.651, 5.091, 16.876], [3.911, 3.383, 19.017], [0.532, 8.916, 16.011], [5.241, 8.853, 19.574], [2.576, 7.006, 22.742], [9.479, 7.492, 15.307], [10.371, 8.65, 19.464], [5.236, 1.764, 21.641], [10.066, 3.568, 17.436], [6.674, 1.769, 23.165], [2.139, 3.989, 18.516], [7.746, 6.794, 16.051], [5.244, 8.758, 21.639], [5.432, 1.975, 16.602], [6.352, 10.513, 21.355], [5.36, 10.429, 17.58], [2.577, 3.51, 22.74], [6.359, 7.008, 21.341], [5.337, 6.905, 17.286], [7.414, 3.245, 17.519], [7.675, 3.212, 12.519], [10.396, 1.994, 19.438], [3.606, 1.77, 17.468], [5.276, 0.457, 12.521], [9.56, 0.26, 19.306], [6.506, 8.605, 16.528], [5.785, 5.713, 13.244], [7.193, 4.129, 15.13], [2.498, 1.689, 19.567], [4.995, 3.891, 17.243], [8.432, 9.316, 15.21], [7.28, 0.898, 16.292], [4.722, 5.262, 19.522], [1.056, 5.182, 16.999], [8.741, 2.627, 15.882], [7.963, 1.44, 19.159], [0.745, 5.865, 12.933]]}, "run_times": ["melt and quench of 2 cells with the learned potential PET-MAD, 64 runs (162 atoms): 1,920 to 5,790 s each on 4 vCPUs (AMD EPYC, Intel Xeon).", "r²SCAN relaxation, 128 runs (162 atoms): 92 to 1,271 s each on 16 vCPUs (AMD EPYC, Intel Xeon).", "HSE06 single point, 4 runs (162 atoms): 438 to 804 s each on 16 vCPUs (AMD EPYC, Intel Xeon)."]}